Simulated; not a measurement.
{"formula": "CsSCN", "space_group": "Pnma", "property": "sound speeds, the Debye temperature, and rough estimates of the thermal conductivity", "method": {"name": "Christoffel's equation for sound, starting from the crystal as relaxed in rev-vdW-DF2", "program": "VASP 6.6.1", "run_in": "rev-vdW-DF2", "by_quantity": ["Debye temperature, longitudinal speed of sound, transverse speed of sound: rev-vdW-DF2, from the elastic constants"], "in_general": "The elastic constants, from strained cells in the ground state's own method, give the speeds and the Debye temperature. Cahill's model gives the conductivity of a glass, and Slack's formula a rough one for the crystal, with no scattering calculated and the anharmonicity guessed from Poisson's ratio. In our test on 51 measured crystals, with r²SCAN's elastic constants, Slack's was typically off by a factor of 2.6, either way. The ground state's own program gives the stresses. Our own scripts fit the elastic constants to them, and apply the published formulas."}, "caution": "Some of these results are doubtful; see the notes after them.", "values": {"longitudinal_sound_speed_of_a_polycrystal_in_km/s": 2.68, "shear_sound_speed_of_a_polycrystal_in_km/s": 1.33, "Debye_mean_of_the_sound_speeds_in_km/s": 1.44, "highest_sound_speed_in_any_direction_in_km/s": 3.2, "lowest_sound_speed_in_any_direction_in_km/s": 0.93, "acoustic_impedance_of_a_polycrystal_in_MRayl": 8.2, "Debye_temperature_from_the_elastic_constants_in_K": 145, "least_lattice_thermal_conductivity_at_300_K_by_Cahill's_model_in_W/(m_K)": 0.33, "lattice_thermal_conductivity_at_300_K_by_Slack's_formula_in_W/(m_K)": 0.2}, "structure": {"cell": {"a": 7.956, "b": 6.219, "c": 8.331}, "sites": [["Cs", "4c", 0.1758, 0.25, 0.1083], ["C", "4c", 0.17, 0.25, 0.56], ["N", "4c", 0.2854, 0.25, 0.4695], ["S", "4c", 0.0149, 0.25, 0.6896]], "relaxed_in": "rev-vdW-DF2", "starting_structure": "a calculated one from the Materials Project"}, "notes_on_the_results": {"notes": ["Sound, from the elastic constants by VASP's rev-vdW-DF2: in a polycrystal 2.68 km/s lengthwise and 1.33 in shear, from a bulk modulus of 14.8 GPa, a shear modulus of 5.4 GPa and a density of 3.08 g/cm³. Its acoustic impedance is 8.2 MRayl.", "The three waves' speeds in km/s are 2.54, 1.73 and 1.10 along a; 2.92, 1.10 and 0.93 along b; 3.15, 1.73 and 0.93 along c. Over all directions they range from 0.93 to 3.20.", "Debye temperature: 145 K, from a mean speed of 1.44 km/s, which is over the single crystal's directions and weights the slowest waves most.", "Cahill's model gives 0.33 W/(m K) at 300 K for the conductivity that its lattice would have as a glass, which is roughly the least that it could have.", "Slack's formula gives 0.17 W/(m K) at 300 K, for 16 atoms in the primitive cell and a Grüneisen parameter of 2.03, which is only guessed from Poisson's ratio, 0.34. No scattering of phonons was calculated. That is under the value for a glass, so one of the two estimates has failed here."]}, "run_times": {"this_calculation": ["The learned potential PET-OMat, finite-difference Hessian to precondition DFT's relaxation, 7 runs (16 atoms): 8 to 11 s each on 4 vCPUs (Intel Xeon), summing to 72 s.", "VASP, rev-vdW-DF2 relaxation in a fixed cell for the elastic constants, 7 runs (16 atoms, 48 k-points): from 1.9 min (2 steps) to 5.2 min (5 steps) on 32 vCPUs, summing to 26 min.", "Together these used 14 vCPU-hours."]}}